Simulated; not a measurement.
{"formula": "Sr2Pt4Ga3Al", "space_group": "P-4m2", "property": "relaxed structure and formation energy", "method": {"name": "r²SCAN", "program": "our DFT code", "known_error": "On alloys and other crystals with few anions or none in our tests, it missed measured formation enthalpies by 0.05 eV per atom and volumes by 1.5% on average. Its competing phases and elements may have used any of our builds. Put on one zero, their energies agreed within 0.13 meV per atom in nine of ten, but about one magnetic run in fifty ended in another state."}, "notes": ["A learned potential took the relaxation's first steps, and DFT finished it. No distortion of lower symmetry was looked for, except any that an order of spins or orbitals brings, so the crystal may be unstable against one.", "The values with spin–orbit coupling rest on a further run, with no atom moved. All the others leave it out. In our tests on six compounds, our DFT code and VASP differed by 0.01 eV per atom on average in the coupling's effect on the formation energy.", "The hull is built from a list of measured and predicted phases of these elements, in the same method. Most of those were relaxed by a learned potential and then loosely by DFT, which in a few left the potential's cell as it was.", "In our tests the cohesive energies of 22 transition metals missed by 0.4 eV per atom on average, and a compound carries its elements' errors in proportion.", "The states at the Fermi level are averaged over about 0.1 eV.", "A label such as Pt1 counts that element's sites, in the structure's order.", "The formation energy is relative to fcc Sr (ferromagnetic in r²SCAN, unlike the real metal; the moments lower that metal by about 8 meV per Sr atom), fcc Pt, α-Ga and fcc Al.", "Our list of phases has no other structure of this formula, so none was compared."], "structure": {"cell": {"a": 4.266, "c": 10.749}, "sites": [["Sr", "2g", 0, 0.5, 0.2477], ["Pt", "1a", 0, 0, 0], ["Pt", "1b", 0.5, 0.5, 0], ["Pt", "2g", 0, 0.5, 0.6303], ["Ga", "1c", 0.5, 0.5, 0.5], ["Ga", "2g", 0, 0.5, 0.8707], ["Al", "1d", 0, 0, 0.5]], "relaxed_in": "r²SCAN", "before_relaxation": {"source": "a calculated one from the Alexandria database", "space_group": "P-4m2", "cell": {"a": 4.436, "c": 10.292}, "sites": [["Sr", "2g", 0, 0.5, 0.2438], ["Pt", "1a", 0, 0, 0], ["Pt", "1b", 0.5, 0.5, 0], ["Pt", "2g", 0, 0.5, 0.6271], ["Ga", "1c", 0.5, 0.5, 0.5], ["Ga", "2g", 0, 0.5, 0.876], ["Al", "1d", 0, 0, 0.5]]}}, "values": {"formation_energy_eV_per_atom": -0.965, "energy_above_hull_meV_per_atom": 4, "cohesive_energy_eV_per_atom": 4.81, "band_gap_eV": 0.0, "states_at_fermi_level_per_eV_per_atom": 0.54, "unenhanced_sommerfeld_coefficient_mJ_per_K2_per_mol_of_atoms": 1.28, "density_g_per_cm3": 10.12, "volume_Å3_per_atom": 19.56, "magnetic_order": "none", "formation_energy_with_spin_orbit_eV_per_atom": -0.943, "band_gap_with_spin_orbit_eV": 0.0, "states_at_fermi_level_with_spin_orbit_per_eV_per_atom": 0.5, "dimensions_of_bonding": 3, "is_polar": false, "nearest_neighbours_Å": {"Pt–Al": 2.55, "Pt–Ga": 2.55, "Sr–Ga": 3.27}, "neighbours": {"Sr": "6 Ga (4 at 3.27 and 2 at 3.45 Å), 8 Pt (4 at 3.29 and 4 at 3.41 Å) and 2 Al at 3.45 Å", "Pt1 and Pt2": "4 Ga at 2.55 Å, 4 Pt at 3.02 Å and 4 Sr at 3.41 Å [distorted cuboctahedron]", "Pt3": "3 Ga (2 at 2.55 and 1 at 2.58 Å), 2 Al at 2.55 Å and 4 Sr at 3.29 Å", "Ga1": "4 Pt at 2.55 Å, 4 Al at 3.02 Å and 4 Sr at 3.45 Å [distorted cuboctahedron]", "Ga2": "5 Pt (4 at 2.55 and 1 at 2.58 Å) and 4 Sr at 3.27 Å", "Al": "4 Pt at 2.55 Å, 4 Ga at 3.02 Å and 4 Sr at 3.45 Å [distorted cuboctahedron]"}, "lowest_mixture_of_other_formulas": [{"formula": "SrPt2Ga2", "space_group": "P4/nmm", "share_of_atoms": 0.75, "formation_energy_eV_per_atom": -0.935, "structure_is_from": "Alexandria"}, {"formula": "SrPt2Al2", "space_group": "I4/mmm", "share_of_atoms": 0.25, "formation_energy_eV_per_atom": -1.071, "structure_is_from": "OQMD"}], "energy_above_that_mixture_meV_per_atom": 4}, "notes_on_the_results": {"notes": ["No lower state came from starting with parallel or opposed spins. The first, coarse run had moments, which died in the relaxation."]}, "run_times": {"relaxation_and_ground_state": ["The learned potential PET-MAD, first guess at the structure, which DFT may not use (10 atoms): 10 s on 4 vCPUs (AMD EPYC).", "Our DFT code, r²SCAN single point, 9 runs (10 atoms): from 15 s (196 k-points, light settings) to 32 s (432 k-points) on 4 vCPUs (AMD EPYC), summing to 3.4 min.", "Our DFT code, r²SCAN single point, 3 runs (20 atoms, spin-polarised, light settings): from 15 s (96 k-points) to 34 s (128 k-points) on 16 vCPUs (AMD EPYC), summing to 69 s.", "Our DFT code, r²SCAN relaxation, 3 runs (10 atoms): from 17 s (196 k-points, spin-polarised, 5 steps) to 23 s (432 k-points, 6 steps) on 16 vCPUs (AMD EPYC), summing to 58 s.", "Our DFT code, r²SCAN single point with band energies (10 atoms, 256 k-points, bands at 130 k-points): 15 s on 16 vCPUs (AMD EPYC).", "Our DFT code, r²SCAN single point with density of states (10 atoms, 147 k-points, 1,176-point k-mesh for the density of states): 13 s on 16 vCPUs (AMD EPYC).", "Our DFT code, r²SCAN+SOC single point with density of states (10 atoms, 147 k-points, 1,176-point k-mesh for the density of states): 37 s on 16 vCPUs (AMD EPYC).", "Together these used 66 vCPU-minutes."]}}